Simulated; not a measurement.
{"formula": "CaNi5Sn", "space_group": "Pnma", "property": "relaxed structure and formation energy", "method": {"name": "r²SCAN", "program": "dft", "known_error": "On magnetic metals in our tests, it missed measured formation enthalpies by 0.08 eV per atom and volumes by 2% on average. Its competing phases and elements may have used any of our builds. Put on one zero, their energies agreed within 0.13 meV per atom in nine of ten, but about one magnetic run in fifty ended in another state."}, "notes": ["A learned potential took the relaxation's first steps, and DFT finished it. No distortion of lower symmetry was looked for, except any that an order of spins or orbitals brings, so the crystal may be unstable against one.", "The values with spin–orbit coupling rest on a further run, with no atom moved and the spins started along c. All the others leave it out.", "The hull is built from a list of measured and predicted phases of these elements, in the same method. Most of those were relaxed by a learned potential and then loosely by DFT, which in a few left the potential's cell as it was.", "In our tests the cohesive energies of 22 transition metals missed by 0.4 eV per atom on average, and a compound carries its elements' errors in proportion.", "The states at the Fermi level are averaged over about 0.1 eV.", "A label such as Ni1 counts that element's sites, in the structure's order.", "The formation energy is relative to fcc Ca, ferromagnetic fcc Ni and grey Sn.", "Our list of phases has no other structure of this formula, so none was compared.", "r²SCAN puts grey tin, the reference for Sn, about 0.1 eV per atom too far below white tin, the metal (against the real difference in Mehl et al., arXiv:2010.07168). So a metal's formation energy can be about 0.1 eV too high for each Sn atom, as our fit to measured intermetallics also finds, with a wide scatter. That changes its energy above the hull only where elemental Sn is a competing phase."], "caution": "Some of these results are doubtful; see the notes after them.", "values": {"formation_energy_eV_per_atom": -0.172, "energy_above_hull_meV_per_atom": 43, "cohesive_energy_eV_per_atom": 4.26, "band_gap_eV": 0.0, "states_at_fermi_level_per_eV_per_atom": 0.83, "unenhanced_sommerfeld_coefficient_mJ_per_K2_per_mol_of_atoms": 1.97, "density_g_per_cm3": 7.63, "volume_Å3_per_atom": 14.05, "magnetic_order": "ferromagnetic", "kind_of_order_is_decided_in_this_method": false, "net_moment_μB_per_formula_unit": 1.45, "formation_energy_with_spin_orbit_eV_per_atom": -0.172, "band_gap_with_spin_orbit_eV": 0.0, "states_at_fermi_level_with_spin_orbit_per_eV_per_atom": 0.82, "dimensions_of_bonding": 3, "is_polar": false, "nearest_neighbours_Å": {"Ni–Ni": 2.4, "Ni–Sn": 2.57, "Ca–Ni": 2.79}, "neighbours": {"Ca": "15 Ni at 2.79 to 3.29 Å and 4 Sn (2 at 3.21 and 2 at 3.25 Å)", "Ni1": "7 Ni at 2.41 to 2.74 Å, 1 Sn at 2.72 Å and 3 Ca (1 at 2.79 and 2 at 2.82 Å)", "Ni2": "7 Ni at 2.42 to 2.55 Å, 2 Sn at 2.73 Å and 3 Ca (2 at 3.07 and 1 at 3.29 Å) [icosahedron]", "Ni3": "4 Ni (2 at 2.42, 1 at 2.44 and 1 at 2.55 Å), 3 Sn (1 at 2.57 and 2 at 2.85 Å) and 3 Ca (1 at 2.90 and 2 at 2.93 Å)", "Ni4": "7 Ni at 2.40 to 2.44 Å, 2 Sn at 2.71 Å and 3 Ca (1 at 3.11, 1 at 3.17 and 1 at 3.21 Å) [icosahedron]", "Sn": "10 Ni at 2.57 to 2.85 Å and 4 Ca (2 at 3.21 and 2 at 3.25 Å)"}, "lowest_mixture_of_other_formulas": [{"formula": "Ni", "share_of_atoms": 0.643}, {"formula": "Ca2NiSn2", "space_group": "C2/m", "share_of_atoms": 0.357, "formation_energy_eV_per_atom": -0.602, "structure_is_from": "OQMD"}], "energy_above_that_mixture_meV_per_atom": 43}, "structure": {"cell": {"a": 8.032, "b": 4.809, "c": 10.189}, "sites": [["Ca", "4c", 0.247, 0.25, 0.0615], ["Ni", "4c", 0.0799, 0.25, 0.5153], ["Ni", "4c", 0.1889, 0.25, 0.7422], ["Ni", "4c", 0.4546, 0.25, 0.6047], ["Ni", "8d", 0.0647, -0.0002, 0.3103], ["Sn", "4c", 0.3587, 0.25, 0.3636]], "relaxed_in": "r²SCAN", "before_relaxation": {"source": "a calculated one from the Alexandria database", "space_group": "Pnma", "cell": {"a": 8.093, "b": 4.865, "c": 10.282}, "sites": [["Ca", "4c", 0.248, 0.25, 0.0608], ["Ni", "4c", 0.0826, 0.25, 0.516], ["Ni", "4c", 0.1892, 0.25, 0.7434], ["Ni", "4c", 0.4528, 0.25, 0.6029], ["Ni", "8d", 0.0643, 0.0007, 0.3097], ["Sn", "4c", 0.3588, 0.25, 0.3623]]}}, "notes_on_the_results": {"notes": ["The magnetic order is undecided, since the lowest states are too close to rank with confidence. DFT often gives a metal weak moments that the real one lacks, so this one's may not be real."]}, "run_times": {"relaxation_and_ground_state": ["The learned potential PET-OMat, first guess at the structure, which DFT may not use (28 atoms): 15 s on 4 vCPUs (AMD EPYC).", "r²SCAN single point, 83 runs: from 15 s (28 atoms, 90 k-points, light settings) to 4.8 min (28 atoms, 90 k-points, spin-polarised, light settings) on 16 vCPUs, summing to 2.5 h.", "r²SCAN relaxation (28 atoms, 96 k-points, spin-polarised, 5 steps): 42 s on 16 vCPUs (AMD EPYC).", "r²SCAN single point, 9 runs (28 atoms, 90 k-points, spin-polarised, light settings): 2.0 to 22 min each on 16 vCPUs (Intel Xeon), summing to 2.1 h.", "r²SCAN single point (28 atoms, 90 k-points, spin-polarised, light settings): 10 min on 32 vCPUs (Intel Xeon).", "r²SCAN single point with band energies (28 atoms, 240 k-points, bands at 135 k-points, spin-polarised): 3.8 min on 16 vCPUs (Intel Xeon).", "r²SCAN single point with density of states (28 atoms, 54 k-points, 432-point k-mesh for the density of states, spin-polarised): 1.8 min on 16 vCPUs (Intel Xeon).", "r²SCAN+SOC single point with density of states (28 atoms, 54 k-points, 432-point k-mesh for the density of states): 7.4 min on 16 vCPUs (Intel Xeon).", "Together these used 83 vCPU-hours."]}}